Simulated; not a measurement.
{"formula": "PdC8O2N2H10I2", "space_group": "P-1", "property": "refractive index and optical absorption", "method": {"name": "r²SCAN+rVV10 by independent particles, moved to HSE06's gap, without excitons, local fields, phonons or spin–orbit coupling", "program": "dft", "known_error": "In our tests on three crystals of molecules or rare-gas atoms the refractive index was 6 to 9% too high, partly because their relaxed cells are denser than the measured ones."}, "notes": ["If p, d or f levels of I form a band edge, spin–orbit coupling mixes them, which can brighten a weak or forbidden transition, though not one that parity forbids, and can shrink the spread between polarisations.", "If this gap lies between the filled and the empty d levels of Pd, excitations within that shell can absorb light far below it.", "The onsets rest on HSE06's gap, which is too narrow in such crystals, and leave out excitons, which lower a real edge and so take back much of that error, or reverse it. In our two tests, that gap lay 0.3 and 0.4 eV above the measured edge of absorption.", "Coordinates of k are in the reciprocal axes of the conventional cell.", "The remaining notes are on the crystal's structure and ground state.", "In a crystal of molecules, the gap in r²SCAN+rVV10 was typically 35 to 45% narrower than by G₀W₀ in our tests.", "With spin–orbit coupling a gap in r²SCAN+rVV10 is usually too narrow, so it needn't be nearer the real one than the gap without."], "caution": "Some of these results are doubtful; see the notes after them.", "structure": {"cell": {"a": 5.995, "b": 7.329, "c": 7.968, "alpha": 70.52, "beta": 75.99, "gamma": 78.93}, "sites": [["N", "2i", 0.4091, 0.805, 0.7839], ["H", "2i", 0.2386, 0.7906, 0.4319], ["H", "2i", 0.3372, 0.094, 0.1398], ["H", "2i", 0.3142, 0.3505, 0.0918], ["H", "2i", 0.3572, 0.3131, 0.4196], ["H", "2i", 0.4626, 0.7699, 0.0413], ["Pd", "1a", 0, 0, 0], ["C", "2i", 0.189, 0.8853, 0.8054], ["C", "2i", 0.2822, 0.8046, 0.5501], ["C", "2i", 0.4353, 0.2187, 0.094], ["C", "2i", 0.4718, 0.7541, 0.6242], ["O", "2i", 0.1084, 0.8855, 0.6619], ["I", "2i", 0.0357, 0.349, 0.7678]], "relaxed_in": "r²SCAN+rVV10", "starting_structure": "a measured one from the Crystallography Open Database"}, "values": {"refractive_index_at_long_wavelengths": 1.87, "electronic_permittivity": 3.5, "refractive_index_at_589_nm": 1.93, "refractive_index_at_589_nm_by_polarisation": {"at 20° from a": 1.83, "at 46° from c": 1.92, "at 53° from b": 2.05}, "birefringence_at_long_wavelengths": 0.165, "birefringence_at_589_nm": 0.224, "abbe_number": 18, "onset_of_direct_absorption_at_1_per_μm_eV": 3.68, "onset_above_band_gap_eV": 0.24, "onset_of_direct_absorption_at_10_per_μm_eV": 3.74, "direct_absorption_at_589_nm_per_μm": 0, "efficiency_of_an_ideal_solar_cell_0.5_μm_thick_by_direct_absorption_percent": 0.6}, "ground_state": {"method": "r²SCAN+rVV10", "program": "dft", "energy_above_hull_meV_per_atom": 296, "magnetic_order": "none"}, "notes_on_the_results": {"notes": ["Every transition is moved up by 0.91 eV, which makes the least direct gap 3.68 eV, as in HSE06. The band gap in HSE06 is 3.45 eV, and without phonons nothing is absorbed between the two.", "The transition across r²SCAN+rVV10's least direct gap, at the zone-boundary point k = (0.5, 0, 0), is forbidden or nearly so: its Kane energy 2|p|²/m is under 0.01 eV. The first transition at that point whose mean Kane energy is 1 eV or more lies 1.19 eV higher. But absorption is strong just above that gap, so the transition across the least direct gap doesn't describe the edge.", "Some polarisation reaches 1 per μm at 3.68 eV, and at 3.87 eV all of them do, a spread of 0.19 eV. The first polarisation lies at 54° from c and the last at 29° from a, 88° apart.", "Up to 11 eV, the mean ε₂, smoothed by 0.1 eV, has 6 peaks, of which the lowest in energy and the most prominent are 2.6 at 4.5 eV, 4.0 at 5.7 eV, 4.3 at 6.5 eV and 3.4 at 8.0 eV.", "Spin–orbit coupling, which is left out, narrows the least direct gap by 0.12 eV, and may move the onsets by as much.", "The remaining notes are on the crystal's structure and ground state.", "Its volume ends 7% smaller than in the measured structure from which it began. The calculation leaves out thermal and zero-point expansion."]}, "run_times": {"this_property": ["HSE06 single point with band energies (25 atoms, 36 k-points, bands at 7 k-points): 24 s on 16 vCPUs (AMD EPYC).", "r²SCAN+rVV10 single point with independent-particle optics (25 atoms, 60 k-points, 134 bands, k·p interpolation between the k-points): 27 s on 16 vCPUs (AMD EPYC).", "r²SCAN+rVV10 single point with independent-particle optics (25 atoms, 60 k-points, 1 k-point for the optics, 44 empty bands): 21 s on 16 vCPUs (AMD EPYC).", "Together these used 19 vCPU-minutes."]}}